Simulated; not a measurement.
{"series": "Exchange of hydroxide, oxide or water for C₃H₄O₄, to give Nb(V) with n × malonate, at a net charge of 0", "what_changes": "the number of ligands, n", "about": "These values are gathered from the members' own records, and the series may have further members that aren't given here. A pair of members is compared in the methods that have both. The methods disagree on it if two put it in opposite orders, each by more than any stated margin, and it's otherwise too close to tell if one is within that margin. Signs are counted likewise. A percentage is null where the mean size is within the margin. Agreement between methods doesn't show that they're right.", "quantities": [{"quantity": "log₁₀ K of exchange, with 12 outer waters", "methods_and_checks": ["Single points in def2-TZVPD and SMD water, with any CCSD(T) in a local approximation (DLPNO) and near its basis limit, on B3LYP-D4's structures and vibrations of the lowest forms that a learned potential proposed, at 25 °C. Any CCSD(T) has ωB97M-V's outer waters. All methods share their arrangements, which scatter by about 6 kJ/mol a solute, so small differences between members may be chance. We found too few measured constants of this sort to check it. As a rough guide, this is the check of our binding constants. Against 553 binding constants that were measured, or follow from measured constants, ωB97M-V's values with 12 outer waters were 2.5 powers of ten off on average (50% of their mean size), with a mean error of +1.8.", {"for": ["n = 1"], "about": "The local approximation can err more for a metal's oxo ions than for other species. On seven such reactions it was within 0.04 eV of canonical CCSD(T) for four, and off by 1.0, 2.2 and 2.3 powers of ten for the rest, the last being for HMnO₄'s pKa with no outer waters, which it puts at −2.0 against the canonical −4.3 (about 50% off)."}], "members": [{"member": "n = 1", "note": "[NbO(OH)₃(H₂O)₂] + C₃H₄O₄ ⇌ [NbO(C₃H₂O₄)(OH)(H₂O)₂] + 2 H₂O.", "ωB97M-V": 5.1, "PBE0-D3(BJ)": 6.4, "r²SCAN-D4": 4.8, "CCSD(T)": 5.8}, {"member": "n = 2", "note": "[NbO(C₃H₂O₄)(OH)(H₂O)₂] + C₃H₄O₄ ⇌ [NbO(C₃H₂O₄)(C₃H₃O₄)(H₂O)₂] + H₂O.", "ωB97M-V": 0.7, "PBE0-D3(BJ)": -1.3, "r²SCAN-D4": -0.7}], "agreement": {"margin": 0.5, "all methods": {"on_each_member's_sign": {"agree": 1, "disagree": 1}, "on_each_pair's_order": {"agree": 1, "disagree": 0}}, "PBE0-D3(BJ) against ωB97M-V": {"on_each_member's_sign": {"agree": 1, "disagree": 1}, "on_each_pair's_order": {"agree": 1, "disagree": 0}, "mean_difference": -0.35, "mean_absolute_difference_as_percent_of_the_mean_size": 56.9, "mean_absolute_difference_in_changes_between_members_as_percent_of_their_mean_size": 75.0}, "r²SCAN-D4 against ωB97M-V": {"on_each_member's_sign": {"agree": 1, "disagree": 1}, "on_each_pair's_order": {"agree": 1, "disagree": 0}, "mean_difference": -0.85, "mean_absolute_difference_as_percent_of_the_mean_size": 29.3, "mean_absolute_difference_in_changes_between_members_as_percent_of_their_mean_size": 25.0}}}, {"quantity": "log₁₀ K of exchange, with no outer waters", "methods_and_checks": ["Single points in def2-TZVPD and SMD water, with any CCSD(T) in a local approximation (DLPNO) and near its basis limit, on B3LYP-D4's structures and vibrations of the lowest forms that a learned potential proposed, at 25 °C. Each species' form was chosen by ωB97M-V, allowing for outer waters, and so needn't be its lowest without them, or in another method. We found too few measured constants of this sort to check it. As a rough guide, this is the check of our binding constants. Against 553 binding constants that were measured, or follow from measured constants, ωB97M-V's values with no outer waters were 9.3 powers of ten off on average (185% of their mean size), with a mean error of +9.3.", {"for": ["n = 1"], "about": "The local approximation can err more for a metal's oxo ions than for other species. On seven such reactions it was within 0.04 eV of canonical CCSD(T) for four, and off by 1.0, 2.2 and 2.3 powers of ten for the rest, the last being for HMnO₄'s pKa with no outer waters, which it puts at −2.0 against the canonical −4.3 (about 50% off)."}], "members": [{"member": "n = 1", "note": "[NbO(OH)₃(H₂O)₂] + C₃H₄O₄ ⇌ [NbO(C₃H₂O₄)(OH)(H₂O)₂] + 2 H₂O.", "ωB97M-V": 4.0, "PBE0-D3(BJ)": 4.6, "r²SCAN-D4": 3.8, "LC-ωPBE-D3(BJ)": 5.0, "CCSD(T)": 4.7}, {"member": "n = 2", "note": "[NbO(C₃H₂O₄)(OH)(H₂O)₂] + C₃H₄O₄ ⇌ [NbO(C₃H₂O₄)(C₃H₃O₄)(H₂O)₂] + H₂O.", "ωB97M-V": 1.0, "PBE0-D3(BJ)": 0.5, "r²SCAN-D4": 1.5, "LC-ωPBE-D3(BJ)": 0.6}], "agreement": {"margin": 0.5, "all methods": {"on_each_member's_sign": {"agree": 1, "disagree": 0, "too_close_to_tell": 1}, "on_each_pair's_order": {"agree": 1, "disagree": 0}}, "PBE0-D3(BJ) against ωB97M-V": {"on_each_member's_sign": {"agree": 1, "disagree": 0, "too_close_to_tell": 1}, "on_each_pair's_order": {"agree": 1, "disagree": 0}, "mean_difference": 0.05, "mean_absolute_difference_as_percent_of_the_mean_size": 22.0, "mean_absolute_difference_in_changes_between_members_as_percent_of_their_mean_size": 36.7}, "r²SCAN-D4 against ωB97M-V": {"on_each_member's_sign": {"agree": 2, "disagree": 0}, "on_each_pair's_order": {"agree": 1, "disagree": 0}, "mean_difference": 0.15, "mean_absolute_difference_as_percent_of_the_mean_size": 14.0, "mean_absolute_difference_in_changes_between_members_as_percent_of_their_mean_size": 23.3}, "LC-ωPBE-D3(BJ) against ωB97M-V": {"on_each_member's_sign": {"agree": 2, "disagree": 0}, "on_each_pair's_order": {"agree": 1, "disagree": 0}, "mean_difference": 0.3, "mean_absolute_difference_as_percent_of_the_mean_size": 28.0, "mean_absolute_difference_in_changes_between_members_as_percent_of_their_mean_size": 46.7}}}, {"quantity": "the product's shortest bond from the centre to that ligand, in Å", "methods_and_checks": ["B3LYP-D4 in C-PCM water, with no outer waters. Each species' form was chosen by ωB97M-V, allowing for outer waters, and so needn't be its lowest without them, or in another method."], "members": [{"member": "n = 1", "note": "In [NbO(C₃H₂O₄)(OH)(H₂O)₂].", "B3LYP-D4": 2.008}, {"member": "n = 2", "note": "In [NbO(C₃H₂O₄)(C₃H₃O₄)(H₂O)₂].", "B3LYP-D4": 2.023}]}]}